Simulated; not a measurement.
{"formula": "Hg3AsS4Cl", "space_group": "P6_3mc", "property": "orbital make-up of the electronic states", "method": {"name": "r²SCAN, with Löwdin's projections of the states", "program": "our DFT code", "known_error": "In our tests on 61 crystals, our DFT code and VASP agreed within 0.05 eV on a centre and 1 point on a share nine times in ten, but another choice of orbitals often changes a share by 10 to 60% of itself, and typically moves a centre by 0.1 eV, or by 0.3 for an early metal's d and 0.7 for a metal's p."}, "notes": ["Our DFT code projects the states on free atoms' orbitals, made orthogonal by Löwdin's method, and our own script averages over energy, so counts and shares are approximate.", "A shell's centre is the mean energy of the middle 80% of its filled states, over all its element's atoms, and its marks are the means around their 10% and 90% points. Its count includes its share of the bonds, so a formally empty shell has one too.", "Energies are from the valence-band top, and states are counted down to −17 eV. A shell may have gaps between its marks, so its centre is a mean and needn't be a level. Weight in a distant band can pull a mark far out, and the centre too.", "The shares of the highest filled and the lowest empty state are means over any states that are degenerate with them. Those within 0.3 eV can differ, since a flatter band nearby can outweigh that state.", "These states are calculated without spin–orbit coupling, which would split Hg 5d.", "The remaining notes are on the crystal's structure and ground state.", "The gap in r²SCAN is typically 20 to 30% too narrow, by our tests."], "caution": "Some of these results are doubtful; see the notes after them.", "values": {"filled_shells": {"Hg 5d": {"electrons_per_atom": 9.9, "centre_eV": -6.17, "lower_mark_eV": -6.8, "upper_mark_eV": -4.7}, "As 4s": {"electrons_per_atom": 1.8, "centre_eV": -10.17, "lower_mark_eV": -14.6, "upper_mark_eV": -2.4}, "As 4p": {"electrons_per_atom": 2.7, "centre_eV": null, "lower_mark_eV": null, "upper_mark_eV": -1.1}, "S 3p": {"electrons_per_atom": 4.7, "centre_eV": -2.54, "lower_mark_eV": null, "upper_mark_eV": -0.7}, "Cl 3p": {"electrons_per_atom": 5.7, "centre_eV": -1.87, "lower_mark_eV": -4.0, "upper_mark_eV": -1.0}}, "shares_within_0.3_eV_of_the_valence_band_top_percent": {"S 3p": 70, "As 4p": 10, "As 4s": 7, "Hg 5d": 4, "Cl 3p": 4, "the rest": 4}, "shares_within_0.3_eV_of_the_conduction_band_bottom_percent": {"S 3p": 26, "As 4p": 11, "Cl 3p": 2, "Hg 5d": 2, "As 4s": 1, "the rest": 59}, "shares_of_the_highest_filled_state_percent": {"S 3p": 74, "As 4p": 11, "As 4s": 8, "Hg 5d": 4, "the rest": 3}, "shares_of_the_lowest_empty_state_percent": {"S 3p": 22, "As 4p": 12, "Hg 5d": 2, "Cl 3p": 1, "As 4s": 1, "the rest": 63}}, "structure": {"cell": {"a": 7.511, "c": 9.263}, "sites": [["Hg", "6c", 0.4967, 0.5033, 0], ["As", "2a", 0, 0, 0.0166], ["S", "2b", "1/3", "2/3", 0.1349], ["S", "6c", 0.1487, 0.8513, 0.3853], ["Cl", "2b", "1/3", "2/3", 0.7115]], "relaxed_in": "r²SCAN", "starting_structure": "a measured one from the Crystallography Open Database"}, "ground_state": {"method": "r²SCAN", "program": "our DFT code", "energy_above_hull_meV_per_atom": 11, "magnetic_order": "none"}, "notes_on_the_results": {"notes": ["Part of As 4p lies far down, among the s bands, which pull its lower mark down to −12.0 eV, and can pull its centre too, which comes out at −4.29 eV, so neither is given as a value.", "Part of S 3p lies far down, among the s bands, which pull its lower mark down to −6.3 eV, so that isn't given as a value.", "The rest of the states lies in shells that aren't named, such as most elements' outer s, or in no orbital, as between the atoms. At the conduction-band bottom it is so large that the named shells are a poor description. Most metals' empty p shells aren't projected on, so their neighbours' counts and shares take in part of that weight.", "The remaining notes are on the crystal's structure and ground state.", "Its volume ends 5% larger than in the measured structure from which it began, which is beyond the usual error."]}, "run_times": {"this_property": ["Our DFT code, r²SCAN single point with density of states (18 atoms, 48 k-points, 486-point k-mesh for the density of states): 36 s on 16 vCPUs (AMD EPYC)."]}}